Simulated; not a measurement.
{"formula": "GdLuAs2", "space_group": "R-3m", "property": "magnetic ground state among collinear orders", "method": {"name": "r²SCAN", "program": "dft", "known_error": "On compounds whose moments are Gd's in our tests, it told rightly whether a magnet has a net moment or is an antiferromagnet in 74 of 88, and gave a net moment to 14 of the 68 antiferromagnets. Its competing phases and elements may have used any of our builds. Put on one zero, their energies agreed within 0.13 meV per atom in nine of ten, but about one magnetic run in fifty ended in another state."}, "notes": ["The moments are spins alone, and a site's is that within a sphere whose radius is about 0.4 of its atom's shortest bond.", "The polarisation is averaged over about 0.1 eV.", "r²SCAN can choose the wrong magnetic order in a metal."], "caution": "Some of these results are doubtful; see the notes after them.", "values": {"magnetic_order": "ferromagnetic", "kind_of_order_is_decided_in_this_method": false, "net_moment_μB_per_formula_unit": 7.0, "magnetisation_T": 0.84, "site_moments_μB": {"Gd": 7.02, "As": -0.05}, "spin_polarisation_at_fermi_level_percent": 34, "list_of_orders": [{"order": "parallel spins", "energy_meV_per_magnetic_atom": 0}, {"order": "spins opposed in none of the Gd–Gd pairs at 4.09 Å and half at 7.08 Å", "energy_meV_per_magnetic_atom": 1.0}, {"order": "spins opposed in 2/3 of the Gd–Gd pairs at 4.09 Å and 2/3 at 7.08 Å", "energy_meV_per_magnetic_atom": 2.6}, {"order": "spins opposed in 2/3 of the Gd–Gd pairs at 4.09 Å and half at 7.08 Å", "energy_meV_per_magnetic_atom": 3.0}]}, "structure": {"cell": {"a": 4.089, "c": 20.024}, "sites": [["Gd", "3a", 0, 0, 0], ["Lu", "3b", 0, 0, 0.5], ["As", "6c", 0, 0, 0.2472]], "relaxed_in": "r²SCAN", "starting_structure": "a calculated one from the Alexandria database"}, "ground_state": {"method": "r²SCAN", "program": "dft", "energy_above_hull_meV_per_atom": 4}, "notes_on_the_results": {"notes": ["By their coarse meshes of k-points, the list's energies can be several meV off.", "The magnetic order is undecided, since the lowest states are too close to rank with confidence. One of them has opposed spins and no net moment, and the values are for another.", "This is the lowest state found from six collinear starts. The list's distances and energies, per Gd, are from rougher runs with fewer k-points, on the structure relaxed from parallel spins. With the full k-points, and relaxed only where that promised a gain, the best other state lies 0.8 meV per Gd higher. The list leaves out further states, from +4.2 up."]}}